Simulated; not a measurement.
{"material": "amorphous Si₃₇Se₆₃", "nominal_atomic_percent": {"Se": 63.0, "Si": 37.0}, "how_its_cells_were_made": "A learned potential (a NEP) cooled 6 melts of about 100 atoms (starting temperature 1200 K) at 0.7 K/ps, under 0.3 GPa, and another, PET-MAD, annealed them. VASP, in r²SCAN+rVV10 without spin, then relaxed each glass's atoms and volume at 0 K. The melts were cooled under a load, which was chosen to bring six trial glasses near their measured densities. So fast a quench leaves more disorder than a real glass has, and the composition may really crystallise or unmix.", "cell": "Number 3 of 6. One cell's values scatter about the glass's.", "atoms_in_the_cell": {"Se": 63, "Si": 37}, "structure": {"method": "A learned potential's quench, last relaxed in r²SCAN+rVV10 by our DFT code.", "cubic_cell_side_angstrom": 14.487, "positions_angstrom": {"Se": [[3.08, 7.74, 13.54], [13.2, 10.06, 9.35], [0.73, 0.87, 3.96], [8.39, 9.57, 0.86], [5.75, 9.28, 5.0], [8.9, 1.32, 7.22], [7.91, 7.24, 6.95], [8.12, 1.83, 13.46], [6.35, 8.75, 12.38], [7.21, 1.62, 2.53], [9.06, 11.69, 12.7], [11.45, 7.94, 6.86], [13.47, 5.65, 9.25], [12.86, 13.21, 11.9], [9.34, 4.06, 5.34], [5.09, 9.94, 1.4], [3.98, 14.1, 10.46], [3.83, 14.48, 1.78], [0.51, 0.91, 9.49], [11.14, 7.29, 1.09], [3.2, 3.07, 8.64], [1.75, 13.86, 13.78], [3.15, 6.88, 3.27], [5.32, 9.27, 8.85], [9.15, 9.66, 4.37], [11.15, 14.21, 4.63], [9.82, 8.07, 12.0], [5.7, 11.5, 8.16], [0.01, 8.1, 1.39], [13.71, 4.85, 0.68], [12.41, 10.4, 4.01], [0.96, 5.85, 6.09], [4.01, 2.26, 4.43], [7.26, 6.42, 3.23], [4.63, 2.66, 12.21], [2.45, 11.86, 3.56], [9.5, 12.79, 2.13], [0.37, 10.56, 13.16], [10.33, 1.77, 1.58], [14.32, 12.49, 6.64], [1.5, 4.46, 11.91], [6.92, 5.35, 13.68], [13.86, 7.35, 12.4], [3.19, 14.12, 7.09], [13.81, 1.87, 13.19], [6.54, 13.13, 0.41], [10.66, 4.66, 12.79], [0.34, 13.23, 10.57], [4.51, 6.16, 6.75], [7.92, 14.41, 10.4], [1.98, 7.43, 9.51], [3.95, 11.41, 12.69], [7.75, 3.82, 10.29], [6.29, 13.3, 4.27], [2.64, 9.2, 6.32], [2.27, 10.92, 9.26], [12.76, 5.21, 4.1], [4.79, 5.8, 10.61], [12.45, 2.56, 6.8], [10.78, 1.94, 10.58], [13.04, 13.6, 1.24], [2.08, 3.16, 1.21], [11.39, 13.64, 8.29]], "Si": [[11.64, 1.64, 3.44], [11.46, 5.1, 0.41], [9.74, 0.49, 9.16], [4.67, 9.5, 13.68], [5.78, 8.07, 6.91], [1.83, 8.65, 2.6], [11.14, 8.61, 4.68], [0.33, 7.0, 7.97], [8.61, 1.94, 11.27], [14.36, 2.69, 0.76], [13.48, 8.86, 7.37], [13.99, 14.18, 13.74], [1.49, 9.99, 4.49], [2.9, 10.55, 1.69], [5.31, 0.69, 3.39], [0.18, 11.64, 8.72], [7.65, 8.04, 4.82], [11.5, 3.47, 4.91], [9.78, 4.0, 1.54], [7.49, 13.82, 2.36], [2.81, 7.07, 5.54], [11.13, 6.67, 3.32], [3.43, 3.97, 10.78], [11.03, 0.73, 6.65], [13.62, 1.1, 2.35], [2.77, 0.86, 8.99], [8.39, 11.78, 0.36], [0.91, 8.43, 13.77], [0.56, 6.22, 10.81], [14.01, 10.4, 5.64], [8.75, 4.0, 13.92], [2.55, 1.58, 2.79], [6.13, 4.35, 11.79], [8.55, 9.42, 13.04], [2.17, 11.6, 14.09], [9.23, 5.3, 3.43], [3.75, 12.6, 8.71]]}}, "density": {"method": "The volume that VASP's r²SCAN+rVV10 gave after the learned potential's quench.", "known_error": "It was about 4% under the measured density in 32 chalcogenide glasses and films.", "g_per_cm3": 3.28}, "thermal_conductivity": {"method": "Calculated by the harmonic theory of Allen and Feldman, in r²SCAN+rVV10 without spin, by our plane-wave PAW DFT code. That relaxed the cell's atoms again at its volume, to 0.003 eV/Å, and found its force constants by perturbation theory, at 300 eV and Γ. They were interpolated to 4×4×4 wavevectors. The long-ranged forces of the Born charges are left out in this cell, where the filled and empty levels at that k-point, which may be a defect's, lie within 0.5 eV, and the levels there are smeared by 0.05 eV. A mode's diffusivity sums its couplings to the others by the heat flux, and we gave that sum's delta function a Gaussian's standard deviation of 0.52 meV, which is four spacings of the lower half of the modes. The modes have Bose–Einstein statistics, and the structure is frozen at every temperature. Anharmonicity, the long free paths of sound waves, any electrons' heat and a film's interfaces are left out.", "known_error": "It usually reads low, and it failed its check on changes. For about 35 chalcogenide glasses and films at room temperature, it gave a median of about 0.75 of the measured value, and 0.6 to 1.15 for eight in ten. Most bulk selenides read about 0.7, as did Ge₂Sb₂Te₅, the best-measured film, while one laboratory's films and two Te-rich glasses mostly read high. It followed the changes among bulk Ge–Ga–Se glasses, but among like tellurides it did worse than assuming none. Other temperatures are unchecked, and many such glasses soften or crystallise below 600 K.", "at_300_k_w_per_m_k": 0.148, "along_x_y_and_z_at_300_k_w_per_m_k": [0.156, 0.127, 0.162], "by_temperature_w_per_m_k": {"100 K": 0.118, "150 K": 0.131, "200 K": 0.14, "250 K": 0.145, "300 K": 0.148, "400 K": 0.152, "500 K": 0.154, "600 K": 0.155}}, "run_times": ["r²SCAN+rVV10 relaxation, perturbation theory and Allen–Feldman sums in our DFT code (100 atoms): 786 s on 16 vCPUs (AMD EPYC)."]}